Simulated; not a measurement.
{"formula": "Sr2Si2Se5", "space_group": "P2_1/c", "property": "point defect", "of": {"defect": "F on Se's site", "site": ["Se", "4e", 0.3311, 0.5086, 0.2872]}, "method": {"name": "r²SCAN+rVV10 supercell at one k-point, searched from several starting structures in PBEsol, corrected for its size, and set against HSE06's band edges", "program": "VASP 6.6.1, with our DFT code for the band edges and the permittivity, and pydefect 0.10.1 for the correction"}, "notes": ["The remaining notes are on the crystal's structure and ground state.", "The gap in r²SCAN+rVV10 is typically 20 to 30% too narrow, by our tests."], "caution": "Some of these results are doubtful; see the notes after them.", "values": {"host_band_gap_eV": 2.85, "stable_charges": [1, -1], "transition_levels": [{"charges": "+1/-1", "above_valence_band_eV": 2.01, "below_conduction_band_eV": 0.84}], "formation_energy_with_fermi_level_at_valence_band_top_eV": {"+1": -0.33, "-1": 3.68}, "formation_energy_with_fermi_level_in_mid_gap_eV": 1.09, "growth_for_these_energies": {"favours_the_defect": "most", "chemical_potentials_from_elements_at_0_K_eV": {"F": -4.49, "Se": -0.86}, "in_equilibrium_with": ["elemental Si", "solid Sr₂SiSe₄ from our own calculations", "solid SrSiF₆ (structure by analogy)"]}}, "structure": {"cell": {"a": 8.367, "b": 12.18, "c": 12.033, "beta": 130.97}, "sites": [["Sr", "4e", 0.0165, 0.1614, 0.4681], ["Sr", "4e", 0.4546, 0.6987, 0.521], ["Si", "4e", 0.161, 0.0507, 0.1583], ["Si", "4e", 0.49, 0.0174, 0.6911], ["Se", "4e", 0.0735, 0.2001, 0.2193], ["Se", "4e", 0.0937, 0.0845, 0.9386], ["Se", "4e", 0.2602, 0.5557, 0.9646], ["Se", "4e", 0.3311, 0.5086, 0.2872], ["Se", "4e", 0.4732, 0.7055, 0.7935]], "relaxed_in": "r²SCAN+rVV10", "starting_structure": "a guess, made by putting other elements into another crystal's structure, and relaxing or resizing it with learned potentials"}, "ground_state": {"method": "r²SCAN+rVV10", "program": "our DFT code", "energy_above_hull_meV_per_atom": 0, "magnetic_order": "none"}, "notes_on_the_results": {"notes": ["Charges from +1 to −1 were calculated, in a supercell of 72 atoms whose images lie 12.0 Å apart. There, at one mean-value k-point, away from Γ, VASP relaxed 13 defect structures with PBEsol, and then, with r²SCAN+rVV10, the best at each charge that the defect held. A relaxation stops, often at its first step in the second functional, once it is predicted to gain under 4 meV more in the first or 8 meV in the second, and that gain is counted. One that runs out of steps may have up to 50 meV left. The size correction (after Kumagai and Oba) uses a static permittivity of 10.3 to 12.6 by axis. Of three sites it is on the one that is lowest at a charge of +1, by 0.09 and 0.50 eV in PBEsol. Its other charges were started only there, and on another site its levels may differ. Of the five sites that Se has, only three were calculated.", "Aligned by the mean electrostatic potential, HSE06's valence-band top lies 0.31 eV below r²SCAN+rVV10's, and its conduction-band bottom 0.19 eV above r²SCAN+rVV10's, whose gap is 2.35 eV with the supercell's settings. Unless it is said below, a deep level stays put while those edges move, so its depth changes by that edge's shift.", "The level (+1/−1) takes more than one electron at once (negative U), and there the charge 0 lies 0.16 eV higher with its electron self-trapped (and its self-interaction taken out).", "At a charge of +1, it has 3 Sr at 2.49 to 2.59 Å, where Se had 1 Si at 2.28 Å (of which 1 Si is now 3.99 Å away), and lies 0.8 Å off the site, and one Si atom has moved 1.1 Å away from the defect's site. At a charge of −1, it has 3 Sr at 2.37 to 2.49 Å, where Se had 1 Si at 2.28 Å (of which 1 Si is now 3.28 Å away), and lies 1.2 Å off the site, and one Sr atom has moved 1.2 Å towards the defect's site.", "The following capture's numbers are only for information, and aren't settled, since one of its two states is never stable. At a charge of 0 the defect can capture a hole from the valence-band top, which frees 2.16 eV. The atoms then move, by 6.6 amu^½ Å in mass-weighted distance, and give 1.64 eV to phonons, so the emission peaks at 0.53 eV. Of that relaxation, 0.15 eV is the correction for the cell's size, mostly for the ions' polarisation beyond it. The motion and its forces are only those within the cell. By the forces that set off that motion, the phonons' mean energy is 19 meV, and so the Huang–Rhys factor is 86. That makes the band 0.41 eV wide at half its height in the cold, and 0.70 eV at 300 K. The two states' parabolas cross 0.04 eV up, which is the classical barrier to capture without light. Any error in HSE06's gap passes into these energies. This capture is at the level (+1/0), 2.16 eV above the valence-band top and 0.69 eV below the conduction-band bottom. That isn't among the levels above, since the state at a charge of 0 misses being stable by 0.16 eV where it comes nearest. In that state the electron traps itself. 33% of its orbital is on one Si, with 28% in all on two Se nearby. The Si's 3 bonds to Se, of 2.22 to 2.37 Å, lengthen by between 0.00 and 1.03 Å, and its bond to Si, of 2.32 Å, shortens by 0.02 Å. The Si moves 0.89 Å relative to those neighbours. A bond breaks between one Se and one Si, which part from 2.37 to 3.40 Å.", "With the Fermi level at the valence-band top, the formation energy is 1.83 eV at a charge of 0. By these runs that charge is never stable.", "F₂ is taken as no richer than at 1000 K and 1 bar, and all else is at 0 K. With the Fermi level less than 0.33 eV above the valence-band top its energy is below zero, so it would form until it had pushed the Fermi level back.", "Only the nearest neighbours are listed, so longer bonds may be left out. HSE06 often makes so wide a gap too narrow, by a few tenths of an eV or, in the widest, by over 2 eV, so levels may lie further from one edge or both than is given, and one just inside the true gap may be missed. The edges' error also passes into the formation energies of charged states, and of those with a shallow or localised carrier."], "on_the_method": {"known_error": "Twenty donors' levels were 0.15 eV from measured ones on average, but the seven deeper than 0.1 eV were 0.4 off and the worst 1.4; formation energies were 0.5 eV off for Schottky and Frenkel pairs, nearly all in halides, and a like calculation of neutral oxygen vacancies was 0.8 eV off."}}, "run_times": {"this_property": ["Our DFT code, r²SCAN single point (36 atoms, 12 k-points): 27 s on 4 vCPUs (AMD EPYC).", "Our DFT code, r²SCAN single point (36 atoms, 54 k-points): 24 s on 16 vCPUs (AMD EPYC).", "Our DFT code, r²SCAN single point with band energies, 4 runs (36 atoms): from 17 s (12 k-points, bands at 15 k-points) to 50 s (12 k-points, bands at 55 k-points) on 16 vCPUs, summing to 2.3 min.", "Our DFT code, HSE06 single point with band energies (36 atoms, 8 k-points, bands at 6 k-points): 12 min on 32 vCPUs (Intel Xeon).", "Our DFT code, r²SCAN DFPT Γ-point phonons, permittivity and Born charges with their ground state (36 atoms, 24 k-points, further k-points of its own for the field's response): 7.5 min on 16 vCPUs (Intel Xeon).", "pydefect, finite-size charge corrections, 34 runs: 2 to 3 s each on 4 vCPUs, summing to 79 s.", "Its runs, timed or not, include those on the perfect crystal, and any on an element, but not those behind its hull of competing phases."]}}